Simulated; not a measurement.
{"formula": "NaPuMoO4(SeO4)", "space_group": "I-4", "property": "relaxed structure and formation energy", "method": {"name": "r²SCAN+U (U = 1 eV on Pu and 2.7 eV on Mo)", "program": "dft", "known_error": "On 18 oxides and halides of Np and Pu in our tests, each left out of the fit of its elements' energies, it missed measured formation enthalpies by 0.04 eV per atom on average, but, partly against estimated enthalpies, it put some halides 0.05 to 0.27 too low."}, "notes": ["A learned potential took the relaxation's first steps, and DFT finished it. No distortion of lower symmetry was looked for, except any that an order of spins or orbitals brings, so the crystal may be unstable against one.", "The values with spin–orbit coupling rest on a further run, with no atom moved and the spins started along c. All the others leave it out.", "The hull is built from a list of measured and predicted phases of these elements, in the same method. Most of those were relaxed by a learned potential and then loosely by DFT, which in a few left the potential's cell as it was.", "The energies of the metals with a U, and of O₂, F₂ and Cl₂, each have a shift that is fitted to measured formation enthalpies.", "The density takes Pu's mass number as 244.", "A label such as O1 counts that element's sites, in the structure's order.", "Our list of phases has no other structure of this formula, so none was compared.", "The moments on plutonium are the spins alone, without the orbital moment, which opposes the spin and is usually as large or larger. The real moments on plutonium, and their order, may be quite different, or they may vanish. With five 5f electrons plutonium's real moment is about 1 μB at most, and with six it is zero, so a larger spin here doesn't mean a larger real moment.", "Plutonium has no stable isotope, so this crystal is radioactive.", "The formation energy isn't corrected for spin–orbit coupling.", "In our tests on NpO₂ and PuO₂, the gap in r²SCAN+U was 0.9 to 1.4 eV too narrow (against the measured gaps in McCleskey et al., J. Appl. Phys. 113, 013515, 2013).", "With spin–orbit coupling a gap in r²SCAN+U is usually too narrow, so it needn't be nearer the real one than the gap without.", "r²SCAN+U can choose the wrong magnetic order, or give one to a crystal that really has none."], "caution": "Some of these results are doubtful; see the notes after them.", "structure": {"cell": {"a": 5.23, "c": 11.554}, "sites": [["Na", "2a", 0, 0, 0], ["Pu", "2c", 0, 0.5, 0.25], ["Mo", "2b", 0, 0, 0.5], ["Se", "2d", 0, 0.5, 0.75], ["O", "8g", 0.1305, 0.2513, 0.4151], ["O", "8g", 0.1418, 0.7223, 0.8288]], "relaxed_in": "r²SCAN+U (U = 1 eV on Pu and 2.7 eV on Mo)", "before_relaxation": {"source": "a calculated one from the Open Quantum Materials Database", "space_group": "I-4", "cell": {"a": 5.193, "c": 11.472}, "sites": [["Na", "2a", 0, 0, 0], ["Pu", "2c", 0, 0.5, 0.25], ["Mo", "2b", 0, 0, 0.5], ["Se", "2d", 0, 0.5, 0.75], ["O", "8g", 0.1389, 0.2544, 0.4148], ["O", "8g", 0.1467, 0.7252, 0.8308]]}}, "values": {"formation_energy_eV_per_atom": -2.078, "energy_above_hull_meV_per_atom": 31, "band_gap_eV": 1.29, "gap_is_direct": true, "least_direct_gap_eV": 1.29, "density_g_per_cm3": 5.99, "volume_Å3_per_atom": 13.17, "magnetic_order": "ferromagnetic", "kind_of_order_is_decided_in_this_method": false, "net_moment_μB_per_formula_unit": 5.0, "band_gap_with_spin_orbit_eV": 1.1, "dimensions_of_bonding": 3, "is_polar": false, "nearest_neighbours_Å": {"Se–O": 1.65, "Mo–O": 1.78, "Pu–O": 2.41, "Na–O": 2.53}, "neighbours": {"Na": "8 O (4 at 2.53 and 4 at 2.56 Å) [NaO₈ triangular dodecahedron]", "Pu": "8 O (4 at 2.41 and 4 at 2.54 Å) [PuO₈ triangular dodecahedron]", "Mo": "4 O at 1.78 Å [MoO₄ tetrahedron]", "Se": "4 O at 1.65 Å [SeO₄ tetrahedron]", "O1": "1 Mo at 1.78 Å, 1 Pu at 2.41 Å and 1 Na at 2.53 Å", "O2": "1 Se at 1.65 Å, 1 Pu at 2.54 Å and 1 Na at 2.56 Å"}, "shortest_distances_of_other_pairs_Å": {"Na–Mo": 3.7, "Na–Pu": 3.9, "Pu–Mo": 3.9}, "lowest_mixture_of_other_formulas": [{"formula": "MoO3", "space_group": "P2_1/c", "share_of_atoms": 0.333, "formation_energy_eV_per_atom": -1.901, "structure_is_from": "the Materials Project"}, {"formula": "Na2SeO4", "space_group": "Fddd", "share_of_atoms": 0.292, "formation_energy_eV_per_atom": -1.574, "structure_is_from": "the Materials Project"}, {"formula": "PuO2", "space_group": "Fm-3m", "share_of_atoms": 0.188, "formation_energy_eV_per_atom": -3.613, "structure_is_from": "the Materials Project"}, {"formula": "Pu(SeO3)2", "space_group": "P2_1/c", "share_of_atoms": 0.188, "formation_energy_eV_per_atom": -1.806, "structure_is_from": "the Materials Project"}], "energy_above_that_mixture_meV_per_atom": 31}, "notes_on_the_results": {"notes": ["The lowest orders that were compared lie within 1 meV per magnetic atom of each other, so in this method the crystal would order only below about 10 K, if at all, unless other pairs of spins couple more strongly.", "Through its 8 O, Na shares edges with 4 Pu, and corners with 4 Mo and 4 Se. Through its 8 O, Pu shares edges with 4 Na, and corners with 4 Mo and 4 Se. Through its 4 O, Mo shares corners with 4 Na and 4 Pu. Through its 4 O, Se shares corners with 4 Na and 4 Pu.", "The formation energy is relative to bcc Na, Pu's fitted energy, Mo's fitted energy, trigonal Se and O₂'s fitted energy.", "The MoO₃ in the mixture lies 29 meV per atom below a measured form, which is in space group Pnma (COD 9014987).", "The magnetic order is undecided, since the lowest states are too close to rank with confidence.", "The gap depends on the order: in r²SCAN+U and on the same k-points, another state, with opposed spins and no net moment, has a gap that is 0.10 eV wider.", "An order of the f orbitals shifts atoms by up to 0.01 Å, which is averaged out in the structure that is given.", "Occupations of the f and d shells' natural orbitals, out of 1 for each spin, with U = 2.7 eV on Mo and 1 eV on Pu: Pu, majority 0.99 × 3, 0.98 × 2, 0.05, 0.04 and minority 0.04, 0.03 × 2, 0.02 × 4; Mo, majority 0.41, 0.40 × 2, 0.39 × 2 and minority 0.40, 0.39 × 2, 0.38 × 2. These 5f orbitals are found without spin–orbit coupling, which would mix them, so the real states are combinations of them.", "The electrons with a U may settle in several states, and this is the lowest that a search found in this cell. The orbitals with a U have less symmetry than the starting structure, and the atoms were free to follow.", "The band gap is direct, at Γ. Both edges of the gap belong to the majority spin."]}, "run_times": {"relaxation_and_ground_state": ["The learned potential PET-OMat, first guess at the structure, which DFT may not use (12 atoms): 9 s on 4 vCPUs (AMD EPYC).", "r²SCAN+U single point, 13 runs (spin-polarised): from 35 s (12 atoms, 60 k-points, light settings) to 3.0 min (12 atoms, 75 k-points) on 4 vCPUs (Intel Xeon), summing to 19 min.", "r²SCAN+U single point, 4 runs (24 atoms, spin-polarised, light settings): from 12 s (36 k-points) to 57 s (30 k-points) on 16 vCPUs, summing to 1.9 min.", "r²SCAN+U search for the lowest filling of the orbitals, 3 runs (12 atoms, 16 k-points, spin-polarised, light settings): 37 s to 5.6 min each on 4 vCPUs (Intel Xeon), summing to 11 min.", "r²SCAN+U relaxation, 6 runs (spin-polarised): from 57 s (12 atoms, 256 k-points, 2 steps) to 6.8 min (24 atoms, 128 k-points, 2 steps) on 16 vCPUs, summing to 14 min.", "r²SCAN+U single point with band energies, 2 runs (12 atoms, 256 k-points, spin-polarised): 83 s (bands at 11 k-points) and 1.7 min (bands at 124 k-points) on 16 vCPUs (Intel Xeon).", "r²SCAN+U single point with band energies (12 atoms, 36 k-points, bands at 12 k-points, spin-polarised): 82 s on 4 vCPUs (Intel Xeon).", "r²SCAN+U+SOC single point with band energies, 2 runs (12 atoms, 36 k-points): 75 s (with a search for the band edges over many further k-points) and 96 s (bands at 12 k-points) on 16 vCPUs.", "Together these used 7.8 vCPU-hours."]}}